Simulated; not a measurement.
{"formula": "HfNi15Al4", "space_group": "P4/mmm", "property": "magnetic moments under pressure", "method": {"name": "r²SCAN, from cells of slightly less and more volume with the shape and atoms relaxed, at 0 K", "program": "dft", "known_error": "In our tests of r²SCAN on three strongly magnetic metals, the net moment's fall with pressure was within 12% of the measured one in two of them, but three times too small in YFe₂, and in 29 crystals whose d ln m/d ln V was 1 or more, another meta-GGA found no magnetic order in half, and typically differed by a factor of two in the rest."}, "notes": ["The values leave out spin–orbit coupling.", "The remaining notes are on the crystal's structure and ground state.", "r²SCAN can give a metal moments that are too large, or that the real one lacks, and can choose the wrong order."], "caution": "The crystal's structure or ground state is in some doubt; see the notes after the results.", "values": {"log_moment_slope_with_log_volume": 1.2, "hydrostatic_bulk_modulus_GPa": 201}, "structure": {"cell": {"a": 3.576, "c": 17.65}, "sites": [["Hf", "1a", 0, 0, 0], ["Ni", "1c", 0.5, 0.5, 0], ["Ni", "2e", 0, 0.5, 0.5], ["Ni", "2h", 0.5, 0.5, 0.2056], ["Ni", "2h", 0.5, 0.5, 0.4016], ["Ni", "4i", 0, 0.5, 0.1081], ["Ni", "4i", 0, 0.5, 0.3035], ["Al", "2g", 0, 0, 0.2061], ["Al", "2g", 0, 0, 0.4018]], "relaxed_in": "r²SCAN", "starting_structure": "a calculated one from the Alexandria database"}, "ground_state": {"method": "r²SCAN", "program": "dft", "energy_above_hull_meV_per_atom": 7, "magnetic_order": "ferromagnetic", "kind_of_order_is_decided_in_this_method": false}, "notes_on_the_results": {"notes": ["With 2% less and more volume (steps of 0.02 in ln V), and the shape and atoms relaxed, in the same magnetic order, the pressure changes by +4.20 and −3.83 GPa, which is a bulk modulus of 201 GPa. Each 1% of volume changes a by 0.33% and c by 0.34%.", "The integral of the spin density's size, which is 0.27 μB per atom, changes by −2.38% when squeezed and by +2.44% when stretched, so d ln m/d ln V is 1.20. The net moment changes by −0.052 and +0.053 μB per formula unit.", "The remaining notes are on the crystal's structure and ground state.", "The magnetic order is undecided, since the lowest states are too close to rank with confidence."]}, "run_times": {"this_property": ["r²SCAN relaxation in a fixed cell, 7 runs (20 atoms, 392 k-points, spin-polarised): from 27 s (2 steps) to 1.8 min (3 steps) on 16 vCPUs, summing to 8.3 min."]}}